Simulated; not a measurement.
{"formula": "CrVO4", "space_group": "Imma", "property": "effective masses", "method": {"name": "r²SCAN+U without spin–orbit coupling or phonons, as the bare bands' conductivity masses, averaged over each edge's carriers at 300 K", "program": "The DFT code and BoltzTraP2 26.3.1", "known_error": "We have no test on magnets, whose masses depend strongly on the functional and the U."}, "notes": ["A carrier's mass is the harmonic mean over directions.", "The distance to the next band is the least at one k-point, among the states within 0.1 eV of the edge.", "The moments are held in their order, which a real crystal may have lost at 300 K. Another order, even of nearly the same energy, can halve or double a heavy mass.", "These masses can depend strongly on the U, and with the same U two codes differed by a quarter in one of our tests. Real carriers in such a crystal may hop as small polarons, which are left out.", "The remaining notes are on the crystal's structure and ground state.", "In our tests on oxides, the gap in r²SCAN with a U missed measured ones by 0.5 eV on average, and was about as often too wide as too narrow.", "r²SCAN+U can choose the wrong magnetic order, or give one to a crystal that really has none."], "caution": "Some of these results are doubtful; see the notes after them.", "values": {"electron_mass_mₑ": 1.8, "electron_masses_by_direction_mₑ": {"along a": 1.2, "along c": 1.3, "along b": 24}, "electron_density_of_states_mass_mₑ": 3.1, "effective_density_of_conduction_states_at_300_K_per_cm3": 1.4e+20, "distance_to_the_next_conduction_band_of_its_spin_eV": 0.0, "hole_mass_mₑ": 1.7, "hole_masses_by_direction_mₑ": {"along b": 1.6, "along c": 1.6, "along a": 1.8}, "hole_density_of_states_mass_mₑ": 1.9, "effective_density_of_valence_states_at_300_K_per_cm3": 6.6e+19, "distance_to_the_next_valence_band_of_its_spin_eV": 0.02}, "structure": {"cell": {"a": 5.984, "b": 6.102, "c": 6.65}, "sites": [["Cr", "4c", 0.25, 0.25, 0.25], ["V", "4e", 0, 0.25, 0.7022], ["O", "8h", 0, 0.0412, 0.2312], ["O", "8i", 0.2246, 0.25, 0.549]], "relaxed_in": "r²SCAN+U (U = 1 eV on Cr and 1 eV on V)", "starting_structure": "a calculated one from the Alexandria database"}, "ground_state": {"method": "r²SCAN+U", "program": "dft", "energy_above_hull_meV_per_atom": 41, "magnetic_order": "antiferromagnetic"}, "notes_on_the_results": {"notes": ["The gap of these bands, 1.06 eV, is well under HSE06's, 2.15, but HSE06 can overstate the gaps of such compounds, so either may be the nearer.", "The magnetic cell is twice as large as the crystal's primitive cell. That folds the bands, so the next band can be the same one, brought from another wavevector.", "The remaining notes are on the crystal's structure and ground state.", "The crystal lies 41 meV per atom above another structure of this formula, a measured one (COD 1537316) in space group Cmcm."]}, "run_times": {"this_property": ["r²SCAN+U single point with band energies, 5 runs (24 atoms, 144 k-points, spin-polarised): from 27 s (bands at 239 k-points) to 90 s (bands at 320 k-points) on 16 vCPUs, summing to 4.6 min.", "BoltzTraP2, band interpolation and Boltzmann transport (24 atoms, 12 bands, 477 irreducible k-points): 7 s on 4 vCPUs (AMD EPYC).", "Together these used 74 vCPU-minutes."]}}